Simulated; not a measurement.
{"formula": "La2Ni2SbAs", "space_group": "P-6m2", "property": "surface energy and work function", "of": {"face": "(1 0 -1 1)", "terminations": ["half a plane of La, with Ni at 0.33 Å beneath it as cut", "half a plane of La, with Ni at 0.24 Å beneath it as cut"]}, "method": {"name": "r²SCAN on a slab", "program": "dft", "known_error": "In our r²SCAN tests, work functions were 0.2 eV too low on average and up to 0.7 (37 faces of 16 crystals), and five elements' mean surface energies within 21% of measurement; compounds' are untested."}, "notes": ["The slab has no spin, so any moment that Ni would take up at the face is left out.", "The surface stress is rough: in our test on one face of a metal, it went from 0.8 to 1.9 N/m with the mesh and the thickness.", "The cut leaves half of one plane on each side, and a face that ends in a whole plane can have very different values.", "The cut breaks 17.8 La–Ni (3.18 to 3.32 Å), 6.3 La–As (3.18 Å), 6.3 La–Sb (3.32 Å), 2.5 Ni–As (2.47 Å), 2.5 Ni–Sb (2.47 Å) and 1.3 La–La (4.00 Å) bonds per nm², for the two new faces together.", "The slab's two sides differ, so its energy and stress are their means, and any pair of numbers is in the order of the terminations.", "The slab is bare and stoichiometric. A learned potential (PET-OMat) chose its cut and starting positions, from which r²SCAN relaxed it, with its middle held. A reconstruction may have been missed, and no other thickness was tried.", "The values leave out spin–orbit coupling."], "caution": "Some of these results are doubtful; see the notes after them.", "structure": {"cell": {"a": 4.272, "c": 8.443}, "sites": [["La", "2g", 0, 0, 0.2369], ["Ni", "1c", "1/3", "2/3", 0], ["Ni", "1f", "2/3", "1/3", 0.5], ["Sb", "1d", "1/3", "2/3", 0.5], ["As", "1e", "2/3", "1/3", 0]], "relaxed_in": "r²SCAN", "starting_structure": "a calculated one from the Open Quantum Materials Database", "slab": {"atoms": 60, "thickness_A": 16.9, "surface_cell": {"a": 8.54, "b": 9.46, "gamma": 77.0}}}, "values": {"mean_surface_energy_J_per_m2": 1.12, "work_function_eV": [2.75, 2.73], "mean_tensile_surface_stress_averaged_over_directions_N_per_m": 0.5, "outer_atoms_move_out_from_slab_middle_A": [{"La": -0.43}, {"La": -0.31}]}, "ground_state": {"method": "r²SCAN", "program": "dft", "energy_above_hull_meV_per_atom": 71, "magnetic_order": "none"}, "notes_on_the_results": {"notes": ["Those differ slightly, which adds to the error of any difference between the runs, and can by itself fail a check.", "Relaxing forms new La–Ni bonds of 2.47 Å in place of severed ones.", "It moves Ni atoms by up to 1.6 Å, so the values are of a face that has rearranged, and may no longer end as it was cut.", "Another cut of this face gives 1.19 J/m², as the mean of its two sides."]}, "run_times": {"this_property": ["The learned potential PET-OMat, first guess at the structure, which DFT may not use (6 atoms): 11 s on 4 vCPUs (AMD EPYC).", "The learned potential PET-OMat, screening and relaxations of candidate slabs, 3 runs (at most 112 atoms): from 22 s (1 face) to 4.8 min (13 faces) on 16 vCPUs, summing to 6.2 min.", "r²SCAN relaxation in a fixed cell, 4 runs (cell with vacuum): from 38 s (12 atoms, 81 k-points, 5 steps) to 5.5 min (60 atoms, 20 k-points, 5 steps) on 16 vCPUs (Intel Xeon), summing to 13 min.", "r²SCAN single point, 5 runs: from 37 s (12 atoms, 832 k-points) to 10 min (60 atoms, 42 k-points, cell with vacuum) on 16 vCPUs, summing to 16 min.", "r²SCAN single point, 4 runs: from 43 s (6 atoms, 1,352 k-points) to 4.9 min (6 atoms, 1,560 k-points) on 4 vCPUs (Intel Xeon), summing to 12 min.", "r²SCAN relaxation in a fixed cell (24 atoms, 45 k-points, cell with vacuum, 7 steps): 5.5 min on 16 vCPUs (AMD EPYC).", "r²SCAN single point (24 atoms, 104 k-points, cell with vacuum): 5.3 min on 16 vCPUs (Intel Xeon).", "Together these used 13 vCPU-hours.", "These runs were for 5 cuts of its faces together."]}}